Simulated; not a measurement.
{"formula": "Ca3EuI8", "space_group": "R-3m", "property": "magnetic ordering temperature, exchange couplings and magnons", "method": {"name": "r²SCAN+U (U = 5.4 eV on Eu) linear response, with a classical Monte Carlo", "program": "The DFT code and UppASD 6.0.2", "known_error": "In our tests its ordering temperature was within a fifth of the measured one for two antiferromagnetic insulators of Eu, but up to nearly twice it for two ferromagnetic ones and for MnF₂, and 14 to 41% too low for 9 of 12 insulators of 3d elements."}, "notes": ["These values belong to the calculated collinear order, which may well not be the real one, and another order would have others.", "The spins are turned slightly, with all the electrons free to relax, and the energy is mapped on E = −Σ J e·e over pairs of unit vectors, so a positive J favours parallel spins.", "The response is on a k-mesh of 50 points, with 132 empty bands and a smearing of 0.05 eV.", "The values leave out spin–orbit coupling.", "The remaining notes are on the crystal's structure and ground state.", "r²SCAN can make the volume of a compound of divalent Eu 5% too small.", "r²SCAN puts europium's filled 4f states too high, so the real gap may be much wider than r²SCAN's.", "With spin–orbit coupling a gap in r²SCAN+rVV10 is usually too narrow, so it needn't be nearer the real one than the gap without.", "r²SCAN+rVV10 can choose the wrong magnetic order, or give one to a crystal that really has none."], "caution": "Some of these results are doubtful; see the notes after them.", "structure": {"cell": {"a": 9.037, "c": 21.021}, "sites": [["Ca", "9d", 0.5, 0, 0.5], ["Eu", "3b", 0, 0, 0.5], ["I", "6c", 0, 0, 0.2504], ["I", "18h", 0.1622, 0.8378, 0.0817]], "relaxed_in": "r²SCAN+rVV10", "starting_structure": "a guess, made by putting other elements into another crystal's structure, and relaxing or resizing it with learned potentials"}, "values": {"curie_temperature_K": null}, "ground_state": {"method": "r²SCAN+rVV10", "program": "dft", "energy_above_hull_meV_per_atom": 7, "magnetic_order": "ferromagnetic", "kind_of_order_is_decided_in_this_method": false}, "notes_on_the_results": {"notes": ["In this calculation it is an insulator. Its spins are Eu 6.96 μB, with what they induce around them.", "No coupling reaches 0.01 meV, so its spins are as good as free, and there are no values.", "In our tests this response put near neighbours' couplings up to about 4 meV too far in favour of the order that it started from. With couplings as weak as these, that can decide whether the order is stable, and raise its temperature and its magnons' energies and speeds.", "The remaining notes are on the crystal's structure and ground state.", "The crystal's relaxation began in space group C2/m with 12 atoms in the primitive cell, and ended within 0.03 Å of the higher symmetry of space group R-3m.", "The magnetic order is undecided, since the lowest states are too close to rank with confidence. The spins lie 8.7 Å or more apart and hardly couple, so they would be paramagnetic at all but the lowest temperatures.", "The gap depends on the order: in r²SCAN+rVV10 and on the same k-points, another state, with opposed spins and no net moment, has a gap that is 0.06 eV wider."]}, "run_times": {"this_property": ["r²SCAN+U single point (12 atoms, 3×3×3 k-mesh, spin-polarised, light settings): 23 s on 4 vCPUs (Intel Xeon).", "r²SCAN+U single point with exchange couplings (12 atoms, 50 k-points, spin-polarised): 2.1 min on 16 vCPUs (Intel Xeon).", "Together these used 35 vCPU-minutes."]}}